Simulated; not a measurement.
{"formula": "Fr3Ca2I2Br5", "space_group": "I4/mmm", "property": "refractive index and optical absorption", "method": {"name": "r²SCAN with spin–orbit coupling, by independent particles, with the shift that would give HSE06's gap without the coupling, and without excitons, local fields or phonons", "program": "dft", "known_error": "In our tests it missed 15 measured gaps of compounds of Tl, Pb or Bi by 0.4 eV on average, mostly too low, and eight refractive indices were 4% too high."}, "notes": ["Each transition is smeared by 0.1 eV, which limits how well an onset is placed.", "The onsets rest on HSE06's gap, which is too narrow in such halides, and leave out excitons, which lower a real edge and so take back part of that error. In our tests on five, that gap lay from 1.5 eV under the measured edge of absorption to 0.3 above it.", "The remaining notes are on the crystal's structure and ground state.", "Nearly all the compounds of Fr from which the hull is built are copies of like elements' compounds, so a missing competing phase is likelier than usual.", "The gap of a halide in r²SCAN+rVV10 is typically 25 to 35% too narrow, by our tests.", "With spin–orbit coupling a gap in r²SCAN+rVV10 is usually too narrow, so it needn't be nearer the real one than the gap without."], "values": {"refractive_index_at_long_wavelengths": 1.78, "electronic_permittivity": 3.18, "refractive_index_at_589_nm": 1.82, "refractive_index_at_589_nm_by_polarisation": {"across c": 1.82, "along c": 1.83}, "birefringence_at_long_wavelengths": 0.013, "birefringence_at_589_nm": 0.016, "abbe_number": 30, "onset_of_direct_absorption_at_1_per_μm_eV": 4.91, "onset_above_band_gap_eV": 0.13, "onset_of_direct_absorption_at_10_per_μm_eV": 5.52, "direct_absorption_at_589_nm_per_μm": 0, "efficiency_of_an_ideal_solar_cell_0.5_μm_thick_by_direct_absorption_percent": 0.0}, "structure": {"cell": {"a": 5.685, "c": 30.47}, "sites": [["Fr", "2a", 0, 0, 0], ["Fr", "4e", 0, 0, 0.1769], ["Ca", "4e", 0, 0, 0.4061], ["I", "4e", 0, 0, 0.3043], ["Br", "2b", 0, 0, 0.5], ["Br", "8g", 0, 0.5, 0.0908]], "relaxed_in": "r²SCAN+rVV10", "starting_structure": "a guess, made by putting other elements into another crystal's structure, with its cell estimated from like compounds, by learned potentials and a fit to DFT's volumes"}, "ground_state": {"method": "r²SCAN+rVV10", "program": "dft", "energy_above_hull_meV_per_atom": 0, "magnetic_order": "none"}, "notes_on_the_results": {"notes": ["Every transition is moved up by 0.35 eV, which without the coupling would make the least direct gap 5.11 eV, as in HSE06. The coupling narrows r²SCAN's least direct gap by 0.32 eV, to 4.43 eV, which the shift makes 4.79 eV. It narrows r²SCAN's band gap by 0.29 eV, and the same change turns the 5.08 eV in HSE06 into 4.79 eV.", "Some polarisation reaches 1 per μm at 4.87 eV, and at 4.97 eV all of them do, a spread of 0.09 eV. By axis, it is first reached at 4.87 eV across c and 4.97 eV along c.", "Up to 12 eV, the mean ε₂, smoothed by 0.1 eV, has peaks of 4.3 at 7.0 eV and 4.5 at 8.8 eV.", "Without the coupling, by the same functional and shift, absorption would reach 1 per μm at 5.17 eV, which is 0.09 eV above its band gap of 5.08 eV; the spread between polarisations would be 0.13 eV; the index at 589 nm would be 1.82; the Abbe number would be 30.4; a film's efficiency would be 0.0%."]}, "run_times": {"this_property": ["r²SCAN single point, 2 runs (12 atoms): 13 s (25 k-points) and 28 s (100 k-points) on 4 vCPUs (Intel Xeon).", "r²SCAN single point with band energies, 2 runs (12 atoms, 25 k-points): 29 s (bands at 16 k-points) and 38 s (bands at 26 k-points) on 4 vCPUs (Intel Xeon).", "HSE06 single point with band energies (12 atoms, 25 k-points, bands at 4 k-points): 22 s on 32 vCPUs (Intel Xeon).", "r²SCAN+SOC single point with band energies (12 atoms, 25 k-points, with a search for the band edges over many further k-points): 1.8 min on 16 vCPUs (AMD EPYC).", "r²SCAN+SOC single point with independent-particle optics (12 atoms, 25 k-points, 1,600-point k-mesh for the optics, 184 empty bands): 40 min on 32 vCPUs (Intel Xeon).", "r²SCAN single point with independent-particle optics (12 atoms, 25 k-points, 1,600-point k-mesh for the optics, 92 empty bands): 86 s on 16 vCPUs (AMD EPYC).", "r²SCAN single point with independent-particle optics (12 atoms, 49 k-points, 92 empty bands, k·p interpolation between the k-points): 9.2 min on 4 vCPUs (Intel Xeon).", "Together these used 23 vCPU-hours."]}}